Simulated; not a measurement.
{"formula": "ZrIr2In7", "space_group": "I4/mmm", "property": "electric field gradients and quadrupole couplings", "method": {"name": "r²SCAN", "program": "dft", "known_error": "These runs use's own PAW data, which differ from the ground state's."}, "notes": ["The gradients are for atoms at rest. Vzz is the tensor's principal value of largest size. A coupling is the size of eQVzz/h, for the isotope's tabulated quadrupole moment Q (Stone, IAEA, INDC(NDS)-0833, 2021). A site's number counts its element's sites in the structure's order.", "Spin–orbit coupling is left out, which can move the gradients at and beside Ir and In. In our tests it moved some heavy elements' by next to nothing, and Bi's in Bi₂Se₃ by over half."], "caution": "Some of these results are doubtful; see the notes after them.", "values": {"sites": {"Zr": {"Vzz_1e21_V_per_m2": -2.95, "asymmetry": 0.0, "isotope": "91Zr", "quadrupole_coupling_size_MHz": 12.5, "highest_NQR_line_MHz": 3.76}, "Ir": {"Vzz_1e21_V_per_m2": -4.85, "asymmetry": 0.0, "Vzz_axis": "along c", "isotope": "191Ir", "quadrupole_coupling_size_MHz": 95.6, "highest_NQR_line_MHz": 47.8}, "In1": {"Vzz_1e21_V_per_m2": 11.3, "asymmetry": 0.0, "isotope": "115In", "quadrupole_coupling_size_MHz": 212, "highest_NQR_line_MHz": 35.3}, "In2": {"Vzz_1e21_V_per_m2": -3.28, "asymmetry": 0.0, "isotope": "115In", "quadrupole_coupling_size_MHz": 61.3, "highest_NQR_line_MHz": 10.2}, "In3": {"Vzz_1e21_V_per_m2": 21.8, "asymmetry": 0.6, "isotope": "115In", "quadrupole_coupling_size_MHz": 407, "highest_NQR_line_MHz": 65.8}}}, "structure": {"cell": {"a": 4.49, "c": 21.541}, "sites": [["Zr", "2a", 0, 0, 0], ["Ir", "4e", 0, 0, 0.171], ["In", "2b", 0, 0, 0.5], ["In", "4d", 0, 0.5, 0.25], ["In", "8g", 0, 0.5, 0.1042]], "relaxed_in": "r²SCAN", "starting_structure": "a calculated one, made by putting other elements into a structure from the Materials Project or the Crystallography Open Database and relaxing it with the learned potential PET-OMat"}, "ground_state": {"method": "r²SCAN", "program": "dft", "energy_above_hull_meV_per_atom": 29, "magnetic_order": "none"}, "notes_on_the_results": {"notes": ["By Löwdin's projections in the DFT code, Ir's d orbitals hold 8.28 electrons, and dxy + dx²−y² − (dxz + dyz)/2 − dz² is 0.00, with z along the axis of Vzz. These counts move charge from anions to cations, so they compare only between sites with like neighbours, and to about 0.03 electron. A positive imbalance makes Vzz more positive, but uneven p orbitals, which aren't counted, often outweigh it.", "The gradient at Ir is less sure than the known error says.", "At Zr, In1, In2 and In3, a coarser mesh of k-points may change the gradient by up to a quarter, or by 0.04 × 10²¹ V/m² where it is small."]}, "run_times": {"this_property": ["r²SCAN single point with electric field gradients (10 atoms, 1,944 k-points): 37 s on 4 vCPUs (Intel Xeon).", "r²SCAN single point with electric field gradients on a coarser k-mesh as a check (10 atoms, 800 k-points): 55 s on 4 vCPUs (Intel Xeon).", "r²SCAN single point (10 atoms, 512 k-points): 27 s on 4 vCPUs (AMD EPYC).", "Together these used 7.9 vCPU-minutes."]}}